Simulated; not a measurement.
{"formula": "Li2PbUO6", "space_group": "R3", "property": "refractive index and optical absorption", "method": {"name": "r²SCAN by independent particles, moved to HSE06's gap, without excitons, local fields, phonons or spin–orbit coupling", "program": "dft", "known_error": "In our tests on 54 crystals with direct gaps over 1.2 eV, it missed the refractive index measured below the gap by 3% on average, while Abbe numbers were about a quarter too high, and absorption near the edge was often only half the measured."}, "notes": ["With an empty 5f shell, the real absorption can begin far under HSE06's gap. UO₃'s begins about 1 eV under it (Wei et al., Chem. Sci. 16, 6744, 2025), and uranyl salts absorb from 2.5 eV (Skrodzki et al., Sci. Rep. 8, 11629, 2018), though our HSE06 gives UO₂F₂ a gap of 5.0 eV. If p, d or f levels of Pb and uranium form a band edge, spin–orbit coupling mixes them, which can brighten a weak or forbidden transition, though not one that parity forbids, and can shrink the spread between polarisations. r²SCAN misplaces the f levels of uranium, so the transitions from or to them are unreliable.", "The onsets share the error of HSE06's gap. In our three tests on gaps that end in an empty f level, HSE06 without spin–orbit coupling lay 0 to 1.1 eV above the measured optical gap.", "Coordinates of k are in the reciprocal axes of the conventional cell.", "The remaining notes are on the crystal's structure and ground state.", "Where empty 5f levels set the gap, that in r²SCAN can be far narrower than a hybrid functional's, and we haven't tested it against measurement.", "With spin–orbit coupling a gap in r²SCAN is usually too narrow, so it needn't be nearer the real one than the gap without."], "caution": "Some of these results are doubtful; see the notes after them.", "values": {"refractive_index_at_long_wavelengths": 2.2, "electronic_permittivity": 4.84, "refractive_index_at_589_nm": 2.3, "refractive_index_at_589_nm_by_polarisation": {"across c": 2.3, "along c": 2.31}, "birefringence_at_long_wavelengths": 0.009, "birefringence_at_589_nm": 0.005, "abbe_number": 15, "onset_of_direct_absorption_at_1_per_μm_eV": 3.2, "onset_above_band_gap_eV": 0.36, "onset_of_direct_absorption_at_10_per_μm_eV": 3.71, "direct_absorption_at_589_nm_per_μm": 0, "efficiency_of_an_ideal_solar_cell_0.5_μm_thick_by_direct_absorption_percent": 2.4}, "structure": {"cell": {"a": 5.358, "c": 14.667}, "sites": [["Li", "3a", 0, 0, 0], ["Li", "3a", 0, 0, 0.493], ["Pb", "3a", 0, 0, 0.2166], ["U", "3a", 0, 0, 0.7145], ["O", "9b", 0.0245, 0.6838, 0.789], ["O", "9b", 0.0299, 0.3564, 0.2936]], "relaxed_in": "r²SCAN", "starting_structure": "a calculated one from the Alexandria database"}, "ground_state": {"method": "r²SCAN", "program": "dft", "energy_above_hull_meV_per_atom": 40, "magnetic_order": "none"}, "notes_on_the_results": {"notes": ["Every transition is moved up by 1.02 eV, which makes the least direct gap 3.16 eV, as in HSE06. The band gap in HSE06 is 2.84 eV, and without phonons nothing is absorbed between the two.", "The transition across r²SCAN's least direct gap, at a point near k = (0.09, 0.03, 1.46), is weak: its Kane energy 2|p|²/m is 0.03 eV, as a mean over polarisations (0.05 across c and 0.00 along c). The first transition at that point whose mean Kane energy is 1 eV or more lies 2.53 eV higher.", "Some polarisation reaches 1 per μm at 3.18 eV, and at 3.36 eV all of them do, a spread of 0.18 eV. By axis, it is first reached at 3.18 eV across c and 3.36 eV along c.", "Up to 10 eV, the mean ε₂, smoothed by 0.1 eV, has peaks of 4.9 at 4.8 eV and 7.0 at 7.2 eV.", "Sunlight (AM1.5G) offers 2.8 mA/cm² above the band gap of 2.84 eV, of which a film 500 nm thick on a mirror, with no reflection at its front, absorbs 1.1 by direct transitions. With only the radiative loss of a perfect absorber with that gap, a film's efficiency would be 2.4%. With so indirect a gap a real film also absorbs with a phonon's help, as silicon does, and could be far more efficient.", "Spin–orbit coupling, which is left out, narrows the least direct gap by 0.28 eV, and may move the onsets by as much."]}, "run_times": {"this_property": ["HSE06 single point with band energies (10 atoms, 98 k-points, bands at 3 k-points): 48 s on 16 vCPUs (Intel Xeon).", "r²SCAN single point with independent-particle optics (10 atoms, 162 k-points, 81-point k-mesh for the optics, 75 bands, k·p interpolation between the k-points): 47 s on 4 vCPUs (Intel Xeon).", "r²SCAN single point with independent-particle optics (10 atoms, 162 k-points, 1 k-point for the optics, 27 empty bands): 18 s on 4 vCPUs (Intel Xeon).", "Together these used 17 vCPU-minutes."]}}